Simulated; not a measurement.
{"formula": "CuScSb2S5", "space_group": "Cmc2_1", "property": "point defect", "of": {"defect": "Sb on Sc's site"}, "method": {"name": "r²SCAN+rVV10 supercell at one k-point, searched from several starting structures in PBEsol, corrected for its size, and set against HSE06's band edges", "program": "VASP 6.6.1, with our DFT code for the band edges and the permittivity, and pydefect 0.10.1 for the correction"}, "notes": ["Charges from +2 to 0 were calculated, in a supercell of 54 atoms whose images lie 10.6 Å apart. There, at one mean-value k-point, away from Γ, VASP relaxed eleven defect structures with PBEsol, and then, with r²SCAN+rVV10, the best at each charge that the defect held. A relaxation stops, often at its first step in the second functional, once it is predicted to gain under 4 meV more in the first or 8 meV in the second, and that gain is counted. One that runs out of steps may have up to 50 meV left. The size correction (after Kumagai and Oba) uses a static permittivity of 13 to 40 by axis.", "The remaining notes are on the crystal's structure and ground state.", "r²SCAN+rVV10 puts Cu's and Ag's filled d levels too high, so such a compound's gap is typically 0.6 to 1.1 eV too narrow, and can close."], "caution": "Some of these results are doubtful; see the notes after them.", "structure": {"cell": {"a": 3.777, "b": 17.925, "c": 11.718}, "sites": [["Cu", "4a", 0, 0.0737, 0], ["Sc", "4a", 0, 0.2997, 0.4495], ["Sb", "4a", 0, 0.3491, 0.7845], ["Sb", "4a", 0, 0.4123, 0.1866], ["S", "4a", 0, 0.0058, 0.163], ["S", "4a", 0, 0.1524, 0.4346], ["S", "4a", 0, 0.189, 0.0922], ["S", "4a", 0, 0.2115, 0.795], ["S", "4a", 0, 0.4412, 0.395]], "relaxed_in": "r²SCAN+rVV10", "starting_structure": "a calculated one from the Alexandria database"}, "values": {"host_band_gap_eV": 1.58, "stable_charges": [2, 0], "further_charges_may_be_stable": true, "transition_levels": [{"charges": "+2/0", "above_valence_band_eV": 0.31, "below_conduction_band_eV": 1.27}], "formation_energy_with_fermi_level_at_valence_band_top_eV": {"+2": -0.08, "+1": 0.24, "0": 0.54}, "formation_energy_with_fermi_level_in_mid_gap_eV": 0.54, "growth_for_these_energies": {"favours_the_defect": "most", "chemical_potentials_from_elements_at_0_K_eV": {"Sb": 0.0, "Sc": -4.74}, "in_equilibrium_with": ["the phases into which the crystal would decompose, in its place", "solid Sb₂S₃ from the Materials Project", "solid Sc₂S₃ from the Materials Project"]}, "capture_of_a_carrier": {"charge_before": 2, "captures": "electron", "zero_phonon_line_eV": 1.26, "relaxation_energy_eV": 0.31, "mean_phonon_energy_meV": 32, "huang_rhys_factor": 9.7, "classical_barrier_to_nonradiative_capture_eV": 0.74, "emission_peak_if_radiative_eV": 0.95, "emission_width_at_300_K_eV": 0.31}}, "ground_state": {"method": "r²SCAN+rVV10", "program": "our DFT code", "energy_above_hull_meV_per_atom": 16, "magnetic_order": "none"}, "notes_on_the_results": {"notes": ["Aligned by the mean electrostatic potential, HSE06's valence-band top lies 0.50 eV below r²SCAN+rVV10's, and its conduction-band bottom 0.12 eV above r²SCAN+rVV10's, whose gap is 0.97 eV with the supercell's settings. These values leave out spin–orbit coupling, which narrows the ground state's gap by 0.02 eV. Unless it is said below, a deep level stays put while those edges move, so its depth changes by that edge's shift.", "The level (+2/0) takes more than one electron at once, but there the charge +1 lies 0.01 eV higher, so near that a negative U isn't shown.", "At a charge of +2, it has 6 S at 2.52 to 2.58 Å, where Sc had 6 S at 2.53 to 2.65 Å and 2 Cu at 3.01 Å (of which 2 Cu are now 3.30 Å away). At a charge of 0, it has 6 S at 2.67 to 2.78 Å and 2 Cu at 3.12 to 3.15 Å, where Sc had 6 S at 2.53 to 2.65 Å and 2 Cu at 3.01 Å.", "These energies put the crystal 16 meV per atom above its competing phases of other formulas, which is within the functional's error, so it is taken as level with them, which narrows the chemical potentials' range or fixes them.", "At a charge of +2 the defect can capture an electron from the conduction-band bottom, which frees 1.26 eV. The atoms then move, by 2.2 amu^½ Å in mass-weighted distance, and give 0.31 eV to phonons, so the emission peaks at 0.95 eV. Of that relaxation, 0.06 eV is the correction for the cell's size, mostly for the ions' polarisation beyond it. The motion and its forces are only those within the cell. By the forces that set off that motion, the phonons' mean energy is 32 meV, and so the Huang–Rhys factor is 9.7. That makes the band 0.23 eV wide at half its height in the cold, and 0.31 eV at 300 K. The two states' parabolas cross 0.74 eV up, which is the classical barrier to capture without light. Any error in HSE06's gap passes into these energies. This capture is at the level (+2/+1), 0.32 eV above the valence-band top and 1.26 eV below the conduction-band bottom. That isn't among the levels above, since the state at a charge of +1 misses being stable by 0.01 eV where it comes nearest. In that state, with one unpaired electron and 69% of the atoms' spin on one Sb, four S and two Cu, it has 6 S at 2.62 to 2.66 Å, where Sc had 6 S at 2.53 to 2.65 Å and 2 Cu at 3.01 Å (of which 2 Cu are now 3.27 Å away). Stiff modes rule the phonons' mean energy, so the Huang–Rhys factor is a lower bound. In our tests in GaN, this method's emission peaks were 0.15 to 0.9 eV too low.", "No run was made at a negative charge, since the search stops where PBEsol shows no level of the defect's own for more electrons, so such a state isn't ruled out.", "With the Fermi level less than 0.04 eV above the valence-band top its energy is below zero, so it would form until it had pushed the Fermi level back.", "The level (+2/0) lies inside r²SCAN's own valence band, and would leave the gap if it moved with that edge to HSE06's. Only the nearest neighbours are listed, so longer bonds may be left out."], "on_the_method": {"known_error": "This sort of defect wasn't checked systematically, but donors' levels deeper than 0.1 eV were 0.4 eV from measured ones on average, and anion vacancies' 0.6 eV; formation energies were 0.5 eV off for Schottky and Frenkel pairs, nearly all in halides, and a like calculation of neutral oxygen vacancies was 0.8 eV off."}}, "run_times": {"this_property": ["Our DFT code, r²SCAN single point, 2 runs (18 atoms): 16 s (24 k-points) and 47 s (120 k-points) on 4 vCPUs (AMD EPYC).", "Our DFT code, r²SCAN single point with band energies, 2 runs (18 atoms, 81 k-points): 16 s (bands at 16 k-points) and 26 s (bands at 86 k-points) on 16 vCPUs (AMD EPYC).", "Our DFT code, HSE06 single point with band energies (18 atoms, 60 k-points, bands at 2 k-points): 2.4 min on 32 vCPUs (Intel Xeon).", "Our DFT code, r²SCAN single point with band energies (18 atoms, 81 k-points, bands at 4 k-points): 25 s on 4 vCPUs (Intel Xeon).", "Our DFT code, r²SCAN DFPT Γ-point phonons, permittivity and Born charges with their ground state (18 atoms, 81 k-points, further k-points of its own for the field's response): 2.3 min on 16 vCPUs (Intel Xeon).", "pydefect, finite-size charge corrections, 10 runs: 2 to 3 s each on 4 vCPUs (AMD EPYC), summing to 23 s.", "Its runs, timed or not, include those on the perfect crystal, and any on an element, but not those behind its hull of competing phases."]}}